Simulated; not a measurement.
{"formula": "Ba3TeS2", "space_group": "P-3m1", "property": "band gap under pressure", "method": {"name": "r²SCAN+rVV10, from cells of slightly less and more volume with the shape and atoms relaxed, at 0 K", "program": "dft", "known_error": "In our tests of r²SCAN on nine mostly stiff crystals without moments, the gap's dE/d ln V was on average 1.0 eV from the measured one and its dE/dP 7 meV per GPa, though a soft crystal's error per GPa can be many times that."}, "notes": ["The slopes leave out spin–orbit coupling, which can change them.", "The remaining notes are on the crystal's structure and ground state.", "The gap in r²SCAN+rVV10 is typically 20 to 30% too narrow, by our tests.", "With spin–orbit coupling a gap in r²SCAN+rVV10 is usually too narrow, so it needn't be nearer the real one than the gap without."], "values": {"gap_slope_with_pressure_meV_per_GPa": -52.0, "gap_slope_with_log_volume_eV": 2.13, "least_direct_gap_slope_with_log_volume_eV": 2.09, "hydrostatic_bulk_modulus_GPa": 41.0}, "structure": {"cell": {"a": 4.654, "c": 11.467}, "sites": [["Ba", "1a", 0, 0, 0], ["Ba", "2d", "1/3", "2/3", 0.3124], ["Te", "1b", 0, 0, 0.5], ["S", "2d", "1/3", "2/3", 0.8436]], "relaxed_in": "r²SCAN+rVV10", "starting_structure": "a calculated one from the Open Quantum Materials Database"}, "ground_state": {"method": "r²SCAN+rVV10", "program": "dft", "energy_above_hull_meV_per_atom": 27, "band_gap_eV": 1.82, "band_gap_with_spin_orbit_eV": 1.59, "magnetic_order": "none"}, "notes_on_the_results": {"notes": ["With 2% less and more volume (steps of 0.02 in ln V), and the shape and atoms relaxed, the pressure changes by +0.86 and −0.78 GPa, which is a bulk modulus of 41.0 GPa. Each 1% of volume changes a by 0.33% and c by 0.33%.", "The r²SCAN+rVV10 gap changes by −44 meV when squeezed and by +42 meV when stretched, so dE/d ln V is 2.13 eV and dE/dP is −52.0 meV per GPa.", "The least direct gap changes by −43 meV when squeezed and by +41 meV when stretched, so its dE/d ln V is 2.09 eV and its dE/dP is −51.1 meV per GPa."]}, "run_times": {"this_property": ["r²SCAN+rVV10 relaxation in a fixed cell, 5 runs (6 atoms, 243 k-points): from 6 s (1 step) to 10 s (3 steps) on 16 vCPUs (AMD EPYC), summing to 37 s.", "r²SCAN+rVV10 single point with band energies, 3 runs (6 atoms, 50 k-points): from 7 s (bands at 15 k-points) to 9 s (bands at 34 k-points) on 4 vCPUs (AMD EPYC), summing to 24 s.", "Together these used 11 vCPU-minutes."]}}